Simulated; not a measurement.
{"formula": "Y3ZrNi8", "space_group": "R3m", "property": "Bader charges", "method": {"name": "r²SCAN, with Bader's analysis of the density", "program": "our DFT code", "known_error": "In our tests on over 100 crystals, our DFT code's and VASP's mean charges of an element differed by 0.01 e in the median, and by about 0.3 e at most, in perchlorates, where our DFT code's match a calculation with all the electrons."}, "notes": ["Sites are numbered by element in the order of the structure's list, and are given only where an element's atoms differ by 0.05 e or more.", "A Bader charge is not an oxidation state: in a salt it's usually smaller, and in an alloy it also counts how the atoms share the space.", "Our own script averages the atoms' charges, and gives any maximum of the density on a bond between two like atoms of a non-metal or metalloid to those atoms.", "Electrons between the atoms, as in an electride, count as an atom's unless the density has a maximum there."], "values": {"mean_charges_e": {"Y": 1.48, "Zr": 1.39, "Ni": -0.73}, "charges_of_unlike_sites_e": {"Ni1": -0.69, "Ni2": -0.77, "Ni3": -0.74, "Ni4": -0.72}, "mean_basin_volumes_Å3": {"Y": 14.2, "Zr": 14.7, "Ni": 14.9}}, "structure": {"cell": {"a": 4.995, "c": 24.504}, "sites": [["Y", "3a", 0, 0, 0], ["Y", "3a", 0, 0, 0.1256], ["Y", "3a", 0, 0, 0.5009], ["Zr", "3a", 0, 0, 0.6249], ["Ni", "3a", 0, 0, 0.3128], ["Ni", "3a", 0, 0, 0.8127], ["Ni", "9b", 0.1656, 0.8344, 0.8982], ["Ni", "9b", 0.1681, 0.8319, 0.3942]], "relaxed_in": "r²SCAN", "starting_structure": "a calculated one from the Alexandria database"}, "ground_state": {"method": "r²SCAN", "program": "our DFT code", "energy_above_hull_meV_per_atom": 38, "magnetic_order": "none"}, "run_times": {"this_property": ["Our DFT code, r²SCAN single point with Bader charges (12 atoms, 500 k-points): 74 s on 4 vCPUs (AMD EPYC)."]}}